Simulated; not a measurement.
{"formula": "YThAl6", "space_group": "P-6m2", "property": "Bader charges", "method": {"name": "r²SCAN, with Bader's analysis of the density", "program": "our DFT code", "known_error": "In our tests on over 100 crystals, our DFT code's and VASP's mean charges of an element differed by 0.01 e in the median, and by about 0.3 e at most, in perchlorates, where our DFT code's match a calculation with all the electrons."}, "notes": ["A Bader charge is not an oxidation state: in a salt it's usually smaller, and in an alloy it also counts how the atoms share the space.", "Our own script averages the atoms' charges, and gives any maximum of the density on a bond between two like atoms of a non-metal or metalloid to those atoms.", "Electrons between the atoms, as in an electride, count as an atom's unless the density has a maximum there.", "The values leave out spin–orbit coupling."], "structure": {"cell": {"a": 6.43, "c": 4.589}, "sites": [["Y", "1a", 0, 0, 0], ["Th", "1d", "1/3", "2/3", 0.5], ["Al", "3j", 0.5268, 0.4732, 0], ["Al", "3k", 0.8095, 0.1905, 0.5]], "relaxed_in": "r²SCAN", "starting_structure": "a calculated one from the Alexandria database"}, "values": {"mean_charges_e": {"Y": 1.49, "Th": 1.17, "Al": -0.44}, "mean_basin_volumes_Å3": {"Y": 17.1, "Th": 25.5, "Al": 20.3}}, "ground_state": {"method": "r²SCAN", "program": "our DFT code", "energy_above_hull_meV_per_atom": 0, "magnetic_order": "none"}, "run_times": {"this_property": ["Our DFT code, r²SCAN single point with Bader charges (8 atoms, 704 k-points): 28 s on 4 vCPUs (Intel Xeon)."]}}